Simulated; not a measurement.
{"formula": "MgFeAl4", "space_group": "Pmma", "property": "magnetocrystalline anisotropy and orbital moments", "method": {"name": "r²SCAN with spin–orbit coupling, in the projected form, by second variation, summed by tetrahedra", "program": "dft", "known_error": "On 20 ferromagnetic metals in our tests, given their measured structures and orders, it had the measured easy direction for 16 and the anisotropy constant within a factor of two for 10, but another order can reverse its sign. r²SCAN has no unique form for spins that can tilt. On 60 random magnets with small cells, in the DFT code but with smearing, older PAW data and coarser k-meshes, the spin–orbit part in its multicollinear form, which we trust less, differed from the projected form's by a median of 21%, and had the other sign for 6. In the projected form, second variation came within 10% of self-consistent runs for 56 of the 58 of those that had both."}, "notes": ["The anisotropy is for 0 K, and includes the dipolar energy. We haven't tested the orbital moments against measurements.", "An element's sites are numbered as they come in the structure.", "The remaining notes are on the crystal's structure and ground state.", "r²SCAN puts the magnetic metals Cr, Fe and Co too low in energy beside many of their compounds, so one that has been made can seem unstable, most of all where that element is among its competing phases.", "r²SCAN can give a metal moments that are too large, or that the real one lacks, and can choose the wrong order."], "structure": {"cell": {"a": 8.218, "b": 3.367, "c": 6.94}, "sites": [["Mg", "2e", 0.25, 0, 0.4254], ["Fe", "2e", 0.25, 0, 0.8184], ["Al", "2a", 0, 0, 0], ["Al", "2f", 0.25, 0.5, 0.0764], ["Al", "4j", 0.0559, 0.5, 0.6892]], "relaxed_in": "r²SCAN", "starting_structure": "a calculated one from the Alexandria database"}, "values": {"anisotropy_constant_MJ_per_m3": 0.1, "anisotropy_energy_meV_per_magnetic_atom": 0.061, "easy_axis": "b", "hard_axis": "a", "direction_is_clear_of_the_k_point_error": true, "spin_magnetisation_T": 0.11, "orbital_moments_μB": {"spins along b": {"Fe": 0.032}, "spins along c": {"Fe": 0.024}}}, "ground_state": {"method": "r²SCAN", "program": "dft", "energy_above_hull_meV_per_atom": 57, "magnetic_order": "ferromagnetic"}, "notes_on_the_results": {"notes": ["Spin–orbit coupling is added to the collinear state by second variation. In r²SCAN the spin moments within atomic spheres are Fe 1.23, Al1 −0.03, Al3 −0.03 μB.", "The easiest direction is b. Spins along c cost 0.061 meV per magnetic atom more, and along a, the hardest, 0.067. The barrier between the first two is K = 0.102 MJ/m³, to within about 0.011 from the k-points and how they are summed.", "In meV per magnetic atom, the energy along c less that along b is made of +0.050 from spin–orbit coupling in second variation with smearing, +0.006 from removing the smearing and +0.005 from the dipolar fields between the atoms (without a sample's shape). Half the change in each element's spin–orbit energy is Mg +0.000, Fe +0.048, Al +0.002. That splits what two elements cause together equally between them, and would add up to the first part if second order were exact.", "Orbital moments are means over a site's atoms, projected on orthogonalised (Löwdin) atomic orbitals, in second variation, and positive where parallel to the atom's spin.", "The anisotropy field 2|K|/M would be 2.23 T and the hardness 3.12, but no field, magnetic hardness or energy product is given as a value where μ₀M is under 0.2 T.", "The dipolar part is summed over the spin density of the run without spin–orbit coupling. It leaves out each atom's field on itself, taking an atom to be all the points that lie nearest to it.", "In its projected form, r²SCAN sees the spin density only along the direction that is being tested, so a tilt of the spins away from that direction has no exchange field.", "The finest k-mesh has 1,728 points. The directions' energies are summed on it by tetrahedra, which have no smearing but converge more slowly with the k-mesh. The density, the spin and orbital moments and the elements' shares have a Gaussian smearing of 0.1 eV. The PAW data and the cutoff, of 561 eV, are the defaults of the DFT code."]}, "run_times": {"this_property": ["r²SCAN single point (12 atoms, 216 k-points, spin-polarised): 73 s on 4 vCPUs (Intel Xeon).", "NumPy and SciPy, dipolar sum over the spin density: 17 s on 4 vCPUs (Intel Xeon).", "r²SCAN single point with force-theorem magnetic anisotropy, continued from the converged state (12 atoms, 216 k-points, 1,728-point k-mesh for the non-self-consistent bands, spin-polarised): 7.7 min on 4 vCPUs (Intel Xeon).", "Together these used 37 vCPU-minutes."]}}